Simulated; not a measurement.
{"formula": "CsZn2(BO3)Cl2", "space_group": "R32", "property": "Pockels effect", "method": {"name": "r²SCAN perturbation theory for χ⁽²⁾, the Raman tensors, the Born charges and the vibrations at Γ, in a clamped cell at 0 K and at low optical frequency", "program": "The DFT code, with our own scripts for combining those by Veithen, Gonze and Ghosez's formula", "known_error": "In our tests on ten bulk crystals with gaps over 1.5 eV in r²SCAN, a main entry was typically 16% from the measured one and 0.6 to 1.3 times it, but three or four times off against films of AlN and GaN, and other entries were rougher."}, "notes": ["r is in Voigt's notation, with x along a and z along c. Symmetry gives the entries that aren't listed, and all change sign in the inverted crystal.", "Each largest value is over all polarisations of the light and directions of the field. The field's sense, which isn't given, is the one that makes r positive, and its parts' signs follow that.", "A field E changes the refractive index n by −n³rE/2.", "A direction in square brackets is a lattice vector's.", "r²SCAN can make the gap of an oxide of Zn far too narrow and the electrons' response too large, as in our tests it made ZnO's d₃₃ three times what Zu et al. (arXiv:2304.14532) measured.", "The remaining notes are on the crystal's structure and ground state.", "The gap in r²SCAN is typically 20 to 30% too narrow, by our tests."], "structure": {"cell": {"a": 4.992, "c": 28.923}, "sites": [["Cs", "3a", 0, 0, 0], ["Zn", "6c", 0, 0, 0.1905], ["B", "3b", 0, 0, 0.5], ["O", "9e", 0.2755, 0, 0.5], ["Cl", "6c", 0, 0, 0.2687]], "relaxed_in": "r²SCAN", "starting_structure": "a calculated one from the Open Quantum Materials Database"}, "values": {"largest_r_pm_per_V": 0.52, "largest_n3r_pm_per_V": 1.95, "largest_n3r_over_the_permittivity_along_the_field_pm_per_V": 0.43, "of_the_largest_r": {"light_polarised": "at θ = 86° from z and φ = −30° from x", "field": "along [110]", "electrons_part_pm_per_V": 0.41, "ions_part_pm_per_V": 0.11, "clamped_permittivity_along_the_field": 4.57, "vibrations_that_give_most": [{"frequency_cm-1": 89, "part_pm_per_V": 0.16, "kinetic_energy": "89% on Cl"}, {"frequency_cm-1": 102, "part_pm_per_V": -0.14, "kinetic_energy": "77% on Cl and 21% on Cs"}, {"frequency_cm-1": 167, "part_pm_per_V": 0.08, "kinetic_energy": "57% on O and 36% on Zn"}]}, "r_pm_per_V": {"r11": -0.52, "r41": 0.04}, "electrons_parts_pm_per_V": {"r11": -0.41, "r41": 0.0}, "ions_parts_pm_per_V": {"r11": -0.1, "r41": 0.04}, "refractive_indices_for_light_polarised": {"across c": 1.555, "along c": 1.558}}, "ground_state": {"method": "r²SCAN", "program": "dft", "energy_above_hull_meV_per_atom": 11, "magnetic_order": "none"}, "notes_on_the_results": {"notes": ["The electrons' response keeps r²SCAN's own gap, which is about 4.5 eV on its k-mesh, though a mesh can miss the band edges. The cell is clamped, as above its acoustic resonances, so the part that a piezoelectric strain adds is left out.", "The product n³r is largest for about the same light and field as r.", "The ratio of n³r to the clamped permittivity along the field is largest for about the same light and field as r."]}, "run_times": {"this_property": ["r²SCAN DFPT Raman tensors and χ⁽²⁾ with their ground state (9 atoms, 16 k-points, 108-point k-mesh for the density and further k-points of its own for the field's response): 53 s on 16 vCPUs (Intel Xeon).", "r²SCAN DFPT Γ-point phonons, permittivity and Born charges with their ground state (9 atoms, 49 k-points, further k-points of its own for the field's response): 28 s on 16 vCPUs (Intel Xeon).", "Together these used 22 vCPU-minutes."]}}